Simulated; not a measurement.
{"formula": "Na2SO4", "space_group": "Fddd", "property": "relaxed structure and ground state", "method": {"name": "PBE", "program": "dft", "in_general": "The crystal is relaxed with density functional theory in a plane-wave PAW code, using PBE, a GGA functional, with spin. DFT starts from a learned potential's guess (PET-MAD or PET-OMat) where that lies near the starting structure, and from the starting structure too where the guess goes far. A few collinear magnetic orders are tried wherever a moment survives, and the relaxation keeps the starting symmetry unless such an order lowers it. All this is at 0 K, for perfectly ordered crystals, without zero-point energy, spin–orbit coupling, a Hubbard U or long-range dispersion forces."}, "structure": {"origin_choice": 2, "cell": {"a": 5.947, "b": 9.976, "c": 12.485}, "sites": [["Na", "16f", 0.125, 0.4392, 0.125], ["S", "8a", 0.125, 0.125, 0.125], ["O", "32h", 0.0207, 0.2863, 0.4428]], "relaxed_in": "PBE", "starting_structure": "a measured one from the Crystallography Open Database", "before_relaxation": {"space_group": "Fddd", "origin_choice": 2, "cell": {"a": 5.868, "b": 9.829, "c": 12.302}, "sites": [["Na", "16f", 0.125, 0.4416, 0.125], ["S", "8a", 0.125, 0.125, 0.125], ["O", "32h", 0.0207, 0.2862, 0.4428]]}}, "values": {"volume_Å3_per_atom": 13.23, "density_g_per_cm3": 2.55, "formation_energy_eV_per_atom": -1.796, "band_gap_eV": 4.96, "least_direct_gap_eV": 4.98, "magnetic_order": "none"}, "measured": ["Measured at an unlisted temperature: a = 5.868 Å, b = 9.829 Å and c = 12.302 Å (Hawthorne and Ferguson, The Canadian Mineralogist 13, 181, 1975; COD 9004092). The relaxed volume is 4.4% larger. In the measured cell, the relaxed fractional coordinates put every atom within 0.03 Å of its measured place."], "notes_on_the_results": {"notes": ["Relaxed Na₂SO₄: space group Fddd, 14 atoms in the primitive cell, 13.23 Å³ per atom, 2.55 g/cm³", "Neighbours: Na has 6 O (2 at 2.37, 2 at 2.47 and 2 at 2.56 Å). S has 4 O at 1.50 Å. O has 1 S at 1.50 Å and 3 Na (1 at 2.37, 1 at 2.47 and 1 at 2.56 Å). The shortest Na–Na distance is 3.24 Å.", "Formation energy: −1.796 eV per atom, from bcc Na (space group Im-3m), orthorhombic S₈ (space group Fddd) and O₂ molecules.", "Magnetism: no moments survive from a start with parallel spins.", "Band gap (PBE): 4.96 eV, indirect, from a point near k = (0, 0.29, 0) to Γ. At their nearest, the two edges' k-points lie 0.18 Å⁻¹ apart. The least direct gap is 4.98 eV, at Γ. Here k is in the reciprocal axes of the conventional cell."]}, "run_times": {"this_calculation": ["PBE single point, 2 runs (14 atoms): 3 s (245 k-points) and 4 s (63 k-points, spin-polarised) on 4 vCPUs (AMD EPYC).", "PBE relaxation (14 atoms, 63 k-points, 6 steps): 8 s on 4 vCPUs (AMD EPYC).", "PBE single point with band energies, 2 runs (14 atoms, 63 k-points): 3 s (bands at 18 k-points) and 6 s (bands at 89 k-points) on 4 vCPUs (AMD EPYC).", "Together these used 96 vCPU-seconds."]}}